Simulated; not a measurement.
{"step": "MoF* → Mo* + F*", "covered_by": "F*, 12 in the cell, or 10.7 a nm²", "face": "Mo(110)", "about": "Part of a network of reactions for the thermal atomic layer deposition of Mo on itself. The slab was cut from the crystal at rev-vdW-DF2's lattice (a = 3.149 Å), and is 6.7 Å thick, with its lowest 50% of atoms held. In rev-vdW-DF2's tests of this slab with Cl, CO and an adatom, a finer k-mesh than the energies' moved an energy of adsorption by up to 0.03 eV (1.5%), a wider cell (where the site was the same) by 0.02 eV (0.8%), and more held layers by 0.02 eV (0.9%), where the percentages are of those energies' mean size. ", "method": "Plane-wave PAW DFT in our DFT code. rev-vdW-DF2 made the structures and vibrations, from starts that learned potentials proposed, and r²SCAN+rVV10, optB88-vdW and RPBE are single points on those structures. optB88-vdW is close kin to rev-vdW-DF2, so their agreement shows little. RPBE has no dispersion, so it binds large fragments too weakly, to the slab and to each other. A star marks what is adsorbed. Energies are electronic, with no zero-point energy unless they say so. PET-MAD ran with D3 dispersion. The slab is Mo64, with its lowest 32 atoms held, in a cell of 1.12 nm² by 22.5 Å, with a dipole correction. Its k-mesh is 2×2 shifted for structures and 3×3 for energies, which are extrapolated from a Gaussian smearing of 0.2 eV. Each energy had a search for lower electronic states. rev-vdW-DF2's also tested for a magnet, and the other methods have spin only where it found one. In a bond or a structure the slab's atoms are marked (s) and the layer's (l), and z is from the slab's highest atom under the layer alone. Atoms count as bonded within 1.22 times the sum of their covalent radii plus 0.1 Å, and hollows of different stacking aren't told apart. Wavenumbers are with the slab held still, so by the reduced mass the stretch of a bond to one of its atoms is too low, by up to about half where that atom is much the lighter. The layer is held still too, so the stretch of a heavy atom's bond to one of its light atoms can be several times too low. The layer's copies are spectators, and whatever the equation names is added to them. Every structure has that same count, which stay whole on the slab but are arranged anew, and its energy is taken against the layer alone, as its own search arranged it, which needn't be the lowest way. What is added can squeeze the spectators into the rest of a small cell, which can cost more than on a wide face at this coverage. Only a metal atom that is added, bare or in a complex, may bond to spectators, and not if one of its ligands is their like. Any other bond to one counts as another species, and so as another step. Whether such a layer would form, or last at a process's temperature, isn't tested here. Each reactant and product is at its lowest found, in a cell of its own with the whole layer.", "the_layer_alone_in_rev-vdW-DF2": {"copies_by_their_bonds": {"F to 3 Mo": 8, "F to 2 Mo": 4}}, "search": "The learned potential PET-MAD began 18 scans and 40 guesses with the bonds half made, tried tops in 64 further arrangements of the spectators, and refined the lowest. DFT tried 3 of its lowest paths, and a lower one may exist. Moves between sites, of the spectators too, are taken to be faster than the step.", "known_errors": ["Against 15 barriers of small molecules on Ru, Rh, Ir and NiAl, derived from measurements (three are those of functionals that match molecular beams, one of them RPBE), the mean absolute error was 0.41 eV (46% of the mean size) in rev-vdW-DF2, 0.50 (55%) in r²SCAN+rVV10, 0.35 (39%) in optB88-vdW and 0.16 (18%) in RPBE. On average rev-vdW-DF2 put the 7 from the gas 0.56 eV (77%) too low, the 5 splittings on the surface 0.29 eV (31%) too low and the 3 recombinations 0.28 eV (22%) too high. In rev-vdW-DF2, 29 differences between them of over 0.2 eV (0.87 on average) were 58% off, and 86% had the right sign. So rev-vdW-DF2 missed our pass mark (0.2 eV and 25%, with differences under 50% off and 85% right in sign). RPBE met it. Trends between faces are barely tested. No measured case had a halogen, a precursor or a large ligand, or was on Mo or a silicide.", "In all 26 whole reactions that were checked against tabulated enthalpies (of metal halides, carbonyls and RuO₄), all four methods put the way from the gaseous precursor to the film too far uphill, by a mean 1.6 to 1.9 eV a molecule (47% to 57% of the mean size). Their spread doesn't show this error, and how it's shared among the steps is unknown.", "That check is of clean faces. Among spectators only two values were checked, water's binding among O on Ru and CO's barrier to burning among O on Rh (with 0.44 of a layer, against the measured 0.5), and the mean absolute error was 0.18 eV (20% of the mean size) in rev-vdW-DF2, 0.33 (37%) in r²SCAN+rVV10, 0.18 (21%) in optB88-vdW and 0.27 (30%) in RPBE. These are too few for a pass.", "A lower arrangement may exist. A fragment that is no step's reactant has seldom had such a start.", "Of 161 random states and tops on covered faces, a search twice as long from another seed found one lower by over 0.1 eV for 29 (18%), by 1.12 eV at most, and only a higher one for 25. It found one for 1 of the 2 that had none.", "In 14 random cases with no spin in the narrower cells, VASP's r²SCAN+rVV10 gave the saddles' heights over their two ends within 0.008 eV of this program's on average (1.0% of their mean size), and 0.04 eV at worst."], "outcome": "The top is a saddle that was converged on DFT's forces, with a negative curvature along its mode. DFT relaxations from its two sides gave the structures before and after it. Those could stop at 0.05 eV/Å, so either may be a shelf and no true minimum.", "top_above_the_reactants_eV": {"covered": {"rev-vdW-DF2": 0.48, "r²SCAN+rVV10": 0.41, "optB88-vdW": 0.44, "RPBE": 0.71, "range": "0.30 eV, 59% of their mean size (0.07 eV without RPBE)"}, "clean": {"rev-vdW-DF2": 0.58, "r²SCAN+rVV10": 0.62, "optB88-vdW": 0.55, "RPBE": 0.72}}, "top_above_the_products_eV": {"covered": {"rev-vdW-DF2": 0.34, "r²SCAN+rVV10": 0.19, "optB88-vdW": 0.31, "RPBE": 0.44, "range": "0.25 eV, 78% of their mean size (0.15 eV without RPBE)"}, "clean": {"rev-vdW-DF2": 0.42, "r²SCAN+rVV10": 0.5, "optB88-vdW": 0.42, "RPBE": 0.31}}, "reaction_energy_eV": {"covered": {"rev-vdW-DF2": 0.14, "r²SCAN+rVV10": 0.22, "optB88-vdW": 0.13, "RPBE": 0.27, "range": "0.14 eV, 74% of their mean size (0.09 eV without RPBE)", "signs": "agree"}, "clean": {"rev-vdW-DF2": 0.16, "r²SCAN+rVV10": 0.12, "optB88-vdW": 0.13, "RPBE": 0.41}}, "rise_of_the_top_from_the_clean_face_eV": {"rev-vdW-DF2": 0.57, "r²SCAN+rVV10": 0.44, "optB88-vdW": 0.61, "signs": "agree"}, "rates": {"about": "By transition-state theory, at kT/h over the highest in free energy of the top and the two sides, with no tunnelling, diffusion or count of equivalent paths. Where two fragments meet, a constant is per site, and is to be multiplied by both coverages. The adsorbate's atoms vibrate harmonically on a rigid slab, with imaginary modes and those under 50 cm⁻¹ raised to that, which understates the entropy of what is loosely bound. They leave out the layer's own vibrations and the entropy of its arrangements.", "°C": [200, 300, 400], "forward": {"rev-vdW-DF2_zero_point_change_to_the_top_eV": -0.01, "rev-vdW-DF2_prefactor_over_the_top_at_300_°C_per_s": "7.5e+11", "log10_rate_constant_per_s": {"rev-vdW-DF2": [6.8, 7.7, 8.3], "r²SCAN+rVV10": [7.6, 8.4, 8.9], "optB88-vdW": [7.3, 8.1, 8.7], "RPBE": [4.4, 5.7, 6.6], "range": [3.2, 2.7, 2.3], "range_without_RPBE": [0.8, 0.7, 0.6]}}, "backward": {"rev-vdW-DF2_zero_point_change_to_the_top_eV": -0.02, "rev-vdW-DF2_prefactor_over_the_top_at_300_°C_per_s": "4.6e+12", "log10_rate_constant_per_s": {"rev-vdW-DF2": [9.2, 9.8, 10.2], "r²SCAN+rVV10": [10.8, 11.2, 11.4], "optB88-vdW": [9.5, 10.0, 10.5], "RPBE": [8.1, 8.9, 9.5], "range": [2.7, 2.3, 1.9], "range_without_RPBE": [1.6, 1.4, 1.2]}}}, "in_rev-vdW-DF2": {"apart": {"MoF*": "Mo to 4 Mo", "Mo*": "Mo to 4 Mo", "F*": "F to 3 Mo"}, "along_the_path": {"before": {"eV_against_the_top_on_the_structures_mesh": -0.01, "parting_Mo1–F2_Å": 2.09, "bonded": "Mo to 4 Mo; F to 1 Mo"}, "top": {"eV_against_the_top_on_the_structures_mesh": 0.0, "parting_Mo1–F2_Å": 2.21, "bonded": "Mo to 4 Mo; F to 1 Mo"}, "after": {"eV_against_the_top_on_the_structures_mesh": -0.06, "parting_Mo1–F2_Å": 2.88, "bonded": "Mo to 4 Mo; F to 2 Mo"}}, "at_the_top": {"bonds_to_the_slab_Å": {"Mo1–Mo(s)": [2.4, 2.41, 2.7, 2.85], "F2–Mo(s)": [2.17]}, "own_bonds_Å": {"Mo1–F2": 2.21}, "bader_charge_e": -0.37, "bader_charges_e": {"Mo1": 0.32, "F2": -0.69}, "work_function_eV": {"the_layer_alone": 5.59, "with_it": 5.37}, "wavenumbers_cm-1": "55 97 145 188 236 367", "to_the_nearest_spectators_Å": ["F2–F(l) 2.56", "F2–F(l) 3.00", "F2–F(l) 3.19"], "structure_Å": "Mo1 0.00 0.00 1.69; F2 0.56 2.13 1.88; Mo(s) -0.99 -1.20 -0.15; Mo(s) -2.00 1.17 0.03; Mo(s) 1.68 -1.25 -0.02; Mo(s) 0.80 1.34 -0.14; F(l) -1.80 2.94 1.32; F(l) 3.42 2.89 1.41; F(l) -0.31 5.19 1.71"}}, "doubts": ["Some of these results are doubtful; see the notes after them."], "notes_on_the_results": {"doubts": ["On a rigid slab the saddle has no imaginary mode, so its lowest one is left out of the rates."]}, "run_times": ["a search for a fragment's layers with the learned potential PET-MAD (90 atoms): 5,253 s on 16 vCPUs (AMD EPYC).", "anneals by molecular dynamics, and relaxations with a learned potential, and not DFT (76 atoms): 202 s on one shared H100.", "relaxations with a learned potential, and not DFT (76 atoms): 2 s on one shared H100.", "rev-vdW-DF2 relaxation of a slab in our DFT code, 5 runs (76 atoms): 44 to 136 s each on 16 vCPUs (AMD EPYC).", "rev-vdW-DF2 single point on a slab in our DFT code, with a search for lower electronic states, 3 runs (76 to 78 atoms): 23 to 592 s each on 16 vCPUs (AMD EPYC, Intel Xeon).", "a search for a fragment's poses with the learned potential PET-MAD (66 atoms): 68 s on 16 vCPUs (AMD EPYC).", "a search for a step's saddles with the learned potential PET-MAD, 2 runs (66 to 78 atoms): 312 to 872 s each on 16 vCPUs (AMD EPYC).", "a search for a fragment's poses among spectators with the learned potential PET-MAD (78 atoms): 188 s on 16 vCPUs (Intel Xeon).", "rev-vdW-DF2 search for a saddle and its ends in our DFT code, with the learned potential PET-MAD choosing the steps (78 atoms): 2,037 s on 16 vCPUs (Intel Xeon).", "r²SCAN+rVV10 single point on a slab in our DFT code, with a search for lower electronic states, 2 runs (76 to 78 atoms): 183 to 413 s each on 16 vCPUs (Intel Xeon).", "optB88-vdW single point on a slab in our DFT code, with a search for lower electronic states, 2 runs (76 to 78 atoms): 45 to 143 s each on 16 vCPUs (AMD EPYC, Intel Xeon).", "RPBE single point on a slab in our DFT code, with a search for lower electronic states, 2 runs (76 to 78 atoms): 31 to 145 s each on 16 vCPUs (AMD EPYC, Intel Xeon).", "rev-vdW-DF2 force constants of an adsorbate by finite differences in our DFT code (78 atoms): 258 s on 16 vCPUs (Intel Xeon)."]}